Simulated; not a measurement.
{"formula": "TlTi2Cl6", "space_group": "C2/m", "property": "Bader charges", "method": {"name": "r²SCAN+U+rVV10 (U = 1.4 eV on Ti), with Bader's analysis of the density", "program": "our DFT code", "known_error": "In our tests on over 100 crystals, our DFT code's and VASP's mean charges of an element differed by 0.01 e in the median, and by about 0.3 e at most, in perchlorates, where our DFT code's match a calculation with all the electrons."}, "notes": ["A Bader charge is not an oxidation state: in a salt it's usually smaller, and in an alloy it also counts how the atoms share the space.", "Our own script averages the atoms' charges, and gives any maximum of the density on a bond between two like atoms of a non-metal or metalloid to those atoms.", "The values leave out spin–orbit coupling.", "The remaining notes are on the crystal's structure and ground state.", "In our tests on five chlorides and bromides, the gap in r²SCAN with a U was up to 1.5 eV too narrow.", "r²SCAN+U+rVV10 can choose the wrong magnetic order, or give one to a crystal that really has none.", "A U can give moments to a compound with one d electron that really has none, as it does the metal SrVO₃, and VO₂, whose ions really pair.", "With a U, an order of the d orbitals can distort a crystal far more than it really does."], "caution": "The crystal's structure or ground state is in some doubt; see the notes after the results.", "structure": {"cell": {"a": 6.394, "b": 10.771, "c": 7.253, "beta": 90.89}, "sites": [["Tl", "2a", 0, 0, 0], ["Ti", "4h", 0, 0.3415, 0.5], ["Cl", "4i", 0.3714, 0, 0.7135], ["Cl", "8j", 0.1711, 0.1761, 0.3114]], "relaxed_in": "r²SCAN+U+rVV10 (U = 1.4 eV on Ti)", "starting_structure": "a calculated one from the Alexandria database"}, "values": {"mean_charges_e": {"Tl": 0.8, "Ti": 1.76, "Cl": -0.72}, "mean_basin_volumes_Å3": {"Tl": 33.0, "Ti": 10.4, "Cl": 30.3}}, "ground_state": {"method": "r²SCAN+U+rVV10", "program": "our DFT code", "energy_above_hull_meV_per_atom": 25, "magnetic_order": "ferromagnetic", "kind_of_order_is_decided_in_this_method": false}, "notes_on_the_results": {"notes": ["The basins leave out 6% of the cell, where the density is under 0.001 electrons per bohr³.", "The remaining notes are on the crystal's structure and ground state.", "The crystal's relaxation began in space group P-31m with 9 atoms in the primitive cell, and didn't keep that symmetry.", "The magnetic order is undecided, since the lowest states are too close to rank with confidence."]}, "run_times": {"this_property": ["Our DFT code, r²SCAN+U+rVV10 single point with Bader charges (9 atoms, 192 k-points, spin-polarised): 41 s on 16 vCPUs (Intel Xeon)."]}}